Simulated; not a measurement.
{"formula": "V2O5", "space_group": "C2/m", "property": "point defect", "of": {"defect": "F on O's site", "site": ["O", "4i", 0.1467, 0, 0.4811]}, "method": {"name": "r²SCAN+rVV10 supercell at one k-point, searched from several starting structures in PBEsol, corrected for its size, and set against HSE06's band edges", "program": "VASP 6.6.1, with our DFT code for the band edges and the permittivity, and pydefect 0.10.1 for the correction", "known_error": "Twenty donors' levels were 0.15 eV from measured ones on average, but the seven deeper than 0.1 eV were 0.4 off and the worst 1.4; formation energies were 0.5 eV off for Schottky and Frenkel pairs, nearly all in halides, and a like calculation of neutral oxygen vacancies was 0.8 eV off."}, "notes": ["Charges from +1 to −1 were calculated, in a supercell of 70 atoms whose images lie 10.4 Å apart. There, at one mean-value k-point, away from Γ, VASP relaxed nine defect structures with PBEsol, and then, with r²SCAN+rVV10, the best at each charge that the defect held. A relaxation stops, often at its first step in the second functional, once it is predicted to gain under 4 meV more in the first or 8 meV in the second, and that gain is counted. One that runs out of steps may have up to 50 meV left. The size correction (after Kumagai and Oba) uses a static permittivity of 5 to 25 by axis. Of three sites it is on the one that is lowest at a charge of +1, by 0.32 and 0.39 eV in PBEsol. Its other charges were started only there, and on another site its levels may differ.", "Only the nearest neighbours are listed, so longer bonds may be left out. In such a compound of V, HSE06's gap may be too wide as well as too narrow, and the levels' depths err with it. The edges' error also passes into the formation energies of charged states, and of those with a shallow or localised carrier.", "The remaining notes are on the crystal's structure and ground state.", "The gap in r²SCAN+rVV10 is typically 20 to 30% too narrow, by our tests."], "caution": "Some of these results are doubtful; see the notes after them.", "structure": {"cell": {"a": 11.509, "b": 3.539, "c": 4.241, "beta": 90.38}, "sites": [["V", "4i", 0.1483, 0, 0.1091], ["O", "2a", 0, 0, 0], ["O", "4i", 0.1467, 0, 0.4811], ["O", "4i", 0.3186, 0, 0.9988]], "relaxed_in": "r²SCAN+rVV10", "starting_structure": "a calculated one from the Materials Project"}, "values": {"host_band_gap_eV": 3.14, "stable_charges": [1, 0], "further_charges_may_be_stable": true, "transition_levels": [{"charges": "+1/0", "above_valence_band_eV": 2.62, "below_conduction_band_eV": 0.52, "kind": "electron localised at the defect"}], "formation_energy_with_fermi_level_at_valence_band_top_eV": {"+1": -1.99, "0": 0.63}, "formation_energy_with_fermi_level_in_mid_gap_eV": -0.43, "growth_for_these_energies": {"chemical_potentials_from_elements_at_0_K_eV": {"F": -2.54, "O": -1.07}, "in_equilibrium_with": ["solid V₃O₇ from the Materials Project", "solid VOF₂ from our own calculations"]}, "unpaired_electrons": {"+1": 0, "0": 1}, "capture_of_a_carrier": {"charge_before": 0, "captures": "hole", "zero_phonon_line_eV": 2.62, "relaxation_energy_eV": 0.38, "mean_phonon_energy_meV": 82, "huang_rhys_factor": 4.7, "classical_barrier_to_nonradiative_capture_eV": 3.26, "emission_peak_if_radiative_eV": 2.24, "emission_width_at_300_K_eV": 0.43}}, "ground_state": {"method": "r²SCAN+rVV10", "program": "our DFT code", "energy_above_hull_meV_per_atom": 15, "magnetic_order": "none"}, "notes_on_the_results": {"notes": ["Aligned by the mean electrostatic potential, HSE06's valence-band top lies 0.67 eV below r²SCAN+rVV10's, and its conduction-band bottom 0.59 eV above r²SCAN+rVV10's, whose gap is 1.87 eV with the supercell's settings. Unless it is said below, a deep level stays put while those edges move, so its depth changes by that edge's shift.", "At the level (+1/0) the electron is localised on and around one V (one with 1 F and 5 O neighbours). Its energy is taken from the orbital that it fills, in the distorted cell with that orbital empty, since r²SCAN would spread it out, and moves with the conduction-band bottom from r²SCAN to HSE06. It isn't known whether the defect can turn negative, since no starting structure put a second electron into the first one's distortion.", "At a charge of +1, it has 1 V at 1.75 Å, where O had 1 V at 1.58 Å. At a charge of 0 the defect has the localised electron. 34% of its orbital is on one V, with 33% on another V nearby. The first V's 5 bonds to O, of 1.69 to 2.18 Å, change by between −0.02 and +0.07 Å, and its bond to F, of 1.75 Å, hardly changes.", "By these energies the crystal can't form from O₂ at 1000 K and 1 bar (−1.10 eV for O), so the growth that needs the least of that gas is taken, whether or not it is the best.", "At a charge of 0 the defect can capture a hole from the valence-band top, which frees 2.62 eV. The atoms then move, by 1.0 amu^½ Å in mass-weighted distance, and give 0.38 eV to phonons, so the emission peaks at 2.24 eV. Of that relaxation, 0.25 eV is the correction for the cell's size, mostly for the ions' polarisation beyond it. The motion and its forces are only those within the cell. By the forces that set off that motion, the phonons' mean energy is 82 meV, and so the Huang–Rhys factor is 4.7. That makes the band 0.42 eV wide at half its height in the cold, and 0.43 eV at 300 K. The two states' parabolas cross 3.3 eV up, which is the classical barrier to capture without light. Any error in HSE06's gap passes into these energies. Stiff modes rule the phonons' mean energy, so the Huang–Rhys factor is a lower bound. The hole is taken from its band's edge, though by this method it first traps itself in this crystal, by 0.32 eV, which would lower the zero-phonon line by as much. In our tests in GaN, this method's emission peaks were 0.15 to 0.9 eV too low.", "At a charge of −1 the extra electrons spread widely from each of the search's usual starting structures that settled in PBEsol, whose conduction band lies too low. So three distorted starting structures were relaxed again at a k-point where that band lies 0.13 eV higher. None gave a settled structure with those electrons localised in the gap. A DX centre isn't ruled out.", "Whether the perfect crystal traps an electron as deeply isn't known.", "With the Fermi level less than 1.99 eV above the valence-band top its energy is below zero, so it would form until it had pushed the Fermi level back.", "The remaining notes are on the crystal's structure and ground state.", "The crystal's relaxation began in space group P-1 with 14 atoms in the primitive cell, and ended within 0.03 Å of the higher symmetry of space group C2/m.", "The crystal lies 15 meV per atom above another structure of this formula, one from our own calculations in space group P4/n."]}, "run_times": {"this_property": ["Our DFT code, r²SCAN single point, 2 runs (7 atoms): 4 s (120 k-points) and 8 s (480 k-points) on 4 vCPUs (AMD EPYC).", "Our DFT code, r²SCAN single point with band energies, 3 runs (7 atoms): from 4 s (192 k-points, bands at 4 k-points) to 7 s (120 k-points, bands at 165 k-points) on 4 vCPUs, summing to 16 s.", "Our DFT code, HSE06 single point with band energies (7 atoms, 120 k-points, bands at 3 k-points): 30 s on 16 vCPUs (AMD EPYC).", "Our DFT code, r²SCAN DFPT Γ-point phonons, permittivity and Born charges with their ground state (7 atoms, 200 k-points, further k-points of its own for the field's response): 40 s on 4 vCPUs (Intel Xeon 6975P-C).", "pydefect, finite-size charge corrections, 11 runs: 2 to 3 s each on 4 vCPUs (AMD EPYC), summing to 29 s.", "Its runs, timed or not, include those on the perfect crystal, and any on an element, but not those behind its hull of competing phases."]}}